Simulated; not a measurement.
{"formula": "MgAu4", "space_group": "Imma", "property": "plasma frequency and Fermi velocity", "method": {"name": "r²SCAN", "program": "The DFT code and BoltzTraP2 26.3.1", "known_error": "In our tests on 28 metals, its plasma frequencies missed the measured ones by 13% in the median and were mostly too high, most of all in the magnets Fe and FeSn, at 1.7 and 2.6 times the measured."}, "notes": ["BoltzTraP2 interpolated the bands from 1513 irreducible k-points. The sums over the Fermi surface are at 300 K, without spin–orbit coupling. The plasma frequency is Drude's, unscreened. All electrons are taken to have one mean free path λ, which isn't calculated. Correlations that make electrons heavier are left out.", "The remaining notes are on the crystal's structure and ground state.", "Another structure of this formula, one from Alexandria in space group I4/m, lies 26 meV per atom below the crystal."], "values": {"plasma_frequency_eV": 6.73, "rms_fermi_velocity_1e5_m_per_s": 10.4, "resistivity_times_mean_free_path_1e-16_ohm_m2": 12.2, "lowest_plasma_frequency_eV": 6.19, "highest_plasma_frequency_eV": 7.5, "resistivity_times_mean_free_path_along_best_axis_1e-16_ohm_m2": 10.4, "resistivity_times_mean_free_path_along_worst_axis_1e-16_ohm_m2": 13.6}, "structure": {"cell": {"a": 4.185, "b": 5.689, "c": 14.899}, "sites": [["Mg", "4e", 0, 0.25, 0.3918], ["Au", "4a", 0, 0, 0], ["Au", "4e", 0, 0.25, 0.5926], ["Au", "8h", 0, 0.002, 0.8106]], "relaxed_in": "r²SCAN", "starting_structure": "a calculated one from the Alexandria database"}, "ground_state": {"method": "r²SCAN", "program": "dft", "energy_above_hull_meV_per_atom": 30, "magnetic_order": "none"}, "notes_on_the_results": {"notes": ["The plasma frequency is 7.50 eV along a, 6.41 along c and 6.19 along b, with a root mean square of 6.73. On their own k-mesh, these sums have 0.28 states per eV and atom at the Fermi level.", "The resistivity times λ is 10.4 × 10⁻¹⁶ Ω m² along a, 13.1 along b and 13.6 along c, with a harmonic mean of 12.2."]}, "run_times": {"this_property": ["r²SCAN single point with band energies, 8 runs (10 atoms, 288 k-points): from 15 s (bands at 77 k-points) to 38 s (bands at 757 k-points) on 16 vCPUs, summing to 3.4 min.", "BoltzTraP2, band interpolation and Boltzmann transport, 4 runs (10 atoms): from 12 s (5 bands, 77 irreducible k-points) to 23 s (6 bands, 1,513 irreducible k-points) on 4 vCPUs (AMD EPYC), summing to 63 s.", "Together these used 59 vCPU-minutes."]}}